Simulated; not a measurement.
{"formula": "HfNb3Co8", "space_group": "P3m1", "property": "magnetic ground state among collinear orders", "method": {"name": "r²SCAN", "program": "dft", "known_error": "On metals of V to Ni other than oxides and halides in our tests, it told rightly whether a magnet has a net moment or is an antiferromagnet in 82 of 96, made strong magnets' net moments 14% too large on average, and gave moments to 13 of 22 that have no magnetic order. Its competing phases and elements may have used any of our builds. Put on one zero, their energies agreed within 0.13 meV per atom in nine of ten, but about one magnetic run in fifty ended in another state."}, "notes": ["The moments are spins alone, and a site's is that within a sphere whose radius is about 0.4 of its atom's shortest bond.", "A label such as Nb1 counts that element's sites, in the structure's order.", "The values with spin–orbit coupling rest on a further run, with no atom moved and the spins started along c. All the others leave it out.", "Moments that are too large can reverse the polarisation's sign, as they do in iron.", "r²SCAN puts the magnetic metals Cr, Fe and Co too low in energy beside many of their compounds, so one that has been made can seem unstable, most of all where that element is among its competing phases.", "In our tests r²SCAN made most magnetic metals' net moments too large, a few by over half. A weak moment can be several times too large, and even a large one may not be real."], "caution": "Some of these results are doubtful; see the notes after them.", "values": {"magnetic_order": "ferromagnetic", "kind_of_order_is_decided_in_this_method": true, "net_moment_μB_per_formula_unit": 12.0, "magnetisation_T": 0.89, "site_moments_μB": {"Hf": -0.27, "Nb1": 0.2, "Nb2": 0.36, "Nb3": -0.23, "Co1": 1.81, "Co2": 1.58, "Co3": 1.61, "Co4": 1.62}, "spin_polarisation_at_fermi_level_percent": -17, "with_spin_orbit": {"sizes_of_spin_moments_μB": {"Hf": 0.27, "Nb": {"from": 0.2, "to": 0.36}, "Co": {"from": 1.57, "to": 1.81}}, "net_spin_moment_μB_per_formula_unit": 11.93}, "without_it_on_the_same_k_points": {"sizes_of_spin_moments_μB": {"Hf": 0.27, "Nb": {"from": 0.2, "to": 0.36}, "Co": {"from": 1.57, "to": 1.81}}, "net_spin_moment_μB_per_formula_unit": 11.93}, "list_of_orders": [{"order": "parallel spins", "energy_meV_per_magnetic_atom": 0}, {"order": "spins opposed in none of the Co2–Co3 pairs at 2.38 Å, none of the Co1–Co4 pairs at 2.41 Å, all of the Co2–Co4 pairs at 2.45 Å and none of the Co1–Co3 pairs at 2.45 Å", "energy_meV_per_magnetic_atom": 30}, {"order": "spins opposed in none of the Co2–Co3 pairs at 2.38 Å, none of the Co1–Co4 pairs at 2.41 Å, none of the Co2–Co4 pairs at 2.45 Å and all of the Co1–Co3 pairs at 2.45 Å", "energy_meV_per_magnetic_atom": 35}]}, "structure": {"cell": {"a": 4.814, "c": 7.864}, "sites": [["Hf", "1a", 0, 0, 0], ["Nb", "1a", 0, 0, 0.3865], ["Nb", "1b", "1/3", "2/3", 0.4899], ["Nb", "1b", "1/3", "2/3", 0.8597], ["Co", "1c", "2/3", "1/3", 0.4398], ["Co", "1c", "2/3", "1/3", 0.9418], ["Co", "3d", 0.4976, 0.5024, 0.1854], ["Co", "3d", 0.8361, 0.1639, 0.688]], "relaxed_in": "r²SCAN", "starting_structure": "a calculated one from the Alexandria database"}, "ground_state": {"method": "r²SCAN", "program": "dft", "energy_above_hull_meV_per_atom": 43}, "notes_on_the_results": {"notes": ["By their coarse meshes of k-points, the list's energies can be several meV off.", "The polarisation is averaged over about 0.1 eV, and is negative since it favours the minority spin.", "The opposed moments on Hf are too small to count in the order's name, and over 0.5 μB they would make it ferrimagnetic.", "This is the lowest state found from 21 collinear starts. The list's distances and energies, per Co, are from rougher runs with fewer k-points, on the structure relaxed from parallel spins. With the two compared states relaxed and with the full k-points, the best other state lies 25 meV per Co higher. The list leaves out further states, from +48 up."]}}